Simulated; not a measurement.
{"material": "amorphous Si₅₆B₃₈Ca₆ oxide", "nominal_atomic_percent": {"B": 13.82, "Ca": 2.18, "O": 63.64, "Si": 20.36}, "how_its_cells_were_made": "The learned potential PET-MAD-S 1.6 cooled 6 melts of about 101 atoms (starting temperature 3800 to 4500 K) at 100 to 120 K/ps, with its pressure corrected to DFT's, to 45% of their starting temperature, and then to 300 K in a few ps. VASP, in r²SCAN+rVV10 without spin, then relaxed each glass's atoms and volume at 0 K. Springs kept the hot anions from pairing. So fast a quench leaves more disorder than a real glass has, and the composition may really crystallise or unmix.", "cell": "Number 4 of 6. One cell's values scatter about the glass's.", "atoms_in_the_cell": {"B": 14, "Ca": 2, "O": 65, "Si": 21}, "structure": {"method": "A learned potential's quench, last relaxed in r²SCAN+rVV10 by our DFT code.", "cubic_cell_side_angstrom": 11.193, "positions_angstrom": {"B": [[2.76, 10.96, 0.02], [1.83, 8.23, 3.12], [6.77, 4.91, 1.71], [4.52, 7.73, 0.43], [9.68, 8.14, 2.72], [3.72, 0.22, 4.12], [8.62, 9.76, 4.23], [2.8, 3.08, 7.75], [8.29, 6.56, 7.91], [10.42, 3.15, 3.84], [4.67, 2.38, 4.06], [8.39, 10.1, 10.43], [6.87, 5.16, 6.45], [6.85, 1.72, 4.91]], "Ca": [[3.42, 2.8, 10.95], [8.83, 5.16, 10.39]], "O": [[6.05, 10.94, 2.04], [2.03, 0.88, 10.9], [3.83, 1.45, 3.51], [7.93, 9.84, 5.4], [7.56, 1.24, 5.96], [1.96, 8.87, 1.92], [7.43, 6.57, 9.2], [6.5, 4.87, 5.16], [7.52, 6.3, 6.73], [6.12, 4.12, 0.81], [10.86, 9.48, 8.58], [0.21, 6.89, 8.37], [11.12, 2.38, 11.15], [4.21, 6.02, 4.52], [8.14, 5.07, 1.58], [6.9, 10.47, 7.65], [10.51, 4.78, 0.88], [2.12, 9.54, 6.71], [8.88, 8.5, 3.76], [6.06, 1.61, 0.13], [4.84, 9.23, 6.28], [1.88, 4.71, 4.78], [3.95, 10.26, 3.4], [7.17, 10.36, 10.99], [2.45, 9.75, 10.7], [5.34, 3.43, 9.66], [3.22, 7.36, 0.1], [6.1, 5.57, 2.68], [4.66, 3.64, 3.59], [3.41, 0.17, 5.44], [2.12, 6.9, 3.23], [6.52, 4.26, 7.44], [9.14, 9.03, 10.86], [3.8, 11.16, 0.88], [4.92, 5.89, 8.75], [10.29, 9.1, 1.98], [9.04, 10.9, 3.6], [9.89, 6.82, 2.43], [2.18, 7.08, 5.84], [0.48, 8.16, 11.13], [4.22, 10.71, 8.02], [8.88, 10.98, 9.55], [8.0, 3.23, 10.26], [5.6, 8.48, 8.78], [11.03, 8.35, 6.22], [9.26, 5.45, 8.17], [8.96, 7.83, 7.82], [2.52, 2.77, 8.99], [8.3, 0.95, 1.42], [10.01, 2.1, 3.07], [5.58, 7.15, 11.0], [2.01, 2.76, 6.63], [9.47, 11.17, 7.08], [10.04, 4.43, 3.5], [11.13, 4.58, 9.65], [11.03, 10.84, 0.19], [0.29, 4.67, 6.93], [5.54, 1.99, 5.05], [3.94, 3.83, 7.4], [0.03, 0.81, 9.02], [4.74, 8.69, 1.39], [1.89, 4.16, 0.39], [0.0, 2.93, 4.93], [1.39, 8.97, 4.19], [7.46, 1.9, 3.69]], "Si": [[8.72, 1.15, 2.97], [7.96, 10.98, 6.54], [3.56, 10.24, 6.57], [1.37, 8.48, 5.75], [10.57, 9.29, 0.41], [0.42, 3.96, 11.12], [0.42, 0.96, 10.59], [5.38, 5.04, 4.03], [10.53, 8.12, 7.76], [2.6, 6.13, 4.6], [4.62, 10.21, 1.92], [1.06, 3.76, 5.83], [9.66, 5.26, 2.18], [5.89, 7.01, 9.39], [6.9, 0.4, 0.81], [5.16, 4.34, 8.3], [6.54, 3.08, 10.76], [5.51, 9.68, 7.73], [10.88, 5.35, 8.24], [2.03, 8.43, 0.36], [10.14, 10.92, 8.52]]}}, "density": {"method": "The volume that VASP's r²SCAN+rVV10 gave after the learned potential's quench.", "known_error": "It was 4% from the measured density (root mean square) in 45 oxide glasses and dense films.", "g_per_cm3": 2.2}, "thermal_conductivity": {"method": "Calculated by the harmonic theory of Allen and Feldman, in r²SCAN+rVV10 without spin, by our plane-wave PAW DFT code. That relaxed the cell's atoms again at its volume, to 0.003 eV/Å, and found its force constants by perturbation theory, at 500 eV and Γ. They were interpolated to 4×4×4 wavevectors, with the long-ranged forces of the Born charges. A mode's diffusivity sums its couplings to the others by the heat flux, and we gave that sum's delta function a Gaussian's standard deviation of 1.7 meV, which is four spacings of the lower half of the modes. The modes have Bose–Einstein statistics, and the structure is frozen at every temperature. Anharmonicity, the long free paths of sound waves, any electrons' heat and a film's interfaces are left out.", "known_error": "It usually reads low, and it failed its check on films. For about 55 bulk oxide glasses at room temperature, it gave a median 0.8 of the measured value, and 0.65 to 1.1 for eight in ten. About a quarter of those were measured as diffusivities, which we multiplied by our own heat capacities. For 19 oxide and nitride films the median was 0.8 too, but that range was 0.5 to 1.6, and it predicted the changes between one laboratory's films no better than assuming none. In–Zn and In–Ga–Zn oxides read 0.45 to 0.75, and no oxide of Hf or Zr could be checked. Other temperatures are nearly unchecked, and the cold values can be much lower still, as Si₃N₄'s was at 100 K.", "at_300_k_w_per_m_k": 0.714, "along_x_y_and_z_at_300_k_w_per_m_k": [0.727, 0.712, 0.704], "by_temperature_w_per_m_k": {"100 K": 0.355, "150 K": 0.489, "200 K": 0.586, "250 K": 0.658, "300 K": 0.714, "400 K": 0.795, "500 K": 0.849, "600 K": 0.886}}, "dielectric_response": {"method": "Perturbation theory in r²SCAN+rVV10 by our DFT code, on a shifted 2×2×2 mesh, with the ions' part from the harmonic modes at Γ. One soft mode can dominate that part in a cell.", "known_error": "These weren't themselves checked against measurements. In 356 oxide cells both constants were a median 2% above those of a method in VASP, whose static constant erred by about 25% against measured oxides. That one was 1.6 to 1.8 times too high for five of nine films with much La or Zr, and only 0.4 to 0.6 of the four highest measured constants, those of Nb₂O₅, SrTa₂O₆, LaLuO₃ and a bismuth borate.", "electronic_dielectric_constant": 2.22, "static_dielectric_constant": 3.96, "mean_born_charges_e": {"B": 2.22, "Ca": 2.24, "O": -1.58, "Si": 3.19}}, "run_times": ["r²SCAN+rVV10 relaxation, perturbation theory with a field and Allen–Feldman sums in our DFT code (102 atoms): 290 s on 16 vCPUs (AMD EPYC)."]}